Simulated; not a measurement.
{"formula": "BaSc2(SeO3)4", "space_group": "P-1", "property": "band gap's change with temperature", "method": {"name": "the non-adiabatic theory of Allen, Heine and Cardona, with r²SCAN's electrons and harmonic phonons from displaced atoms in a supercell", "program": "VASP 6.6.1, with our DFT code for the Born charges, the electronic permittivity and the expansion's effect on the gap; UPET 0.3.1 for the learned potentials; phonopy 4.13.0 to test the phonons; and our own scripts for the force constants, the longest polar waves, Fröhlich's estimate and the expansion", "known_error": "In our tests on tetrahedral group IV, III–V and II–VI semiconductors, 12 slopes near 300 K were typically 12% off measurement, mostly too gentle, and 15 zero-point shifts 40% off (most against the values in Miglio et al., arXiv:2011.12765), mostly too large in size, but other crystals may err far more: in LiH the method missed nearly all of the gap's measured fall from 0 to 300 K."}, "notes": ["The thermal expansion is by the quasi-harmonic approximation to first order, in the learned potential PET-OMAD, on a structure that the potential relaxed and DFT didn't. Its strains are put on the cell that is given, and DFT gives their effect on the gap.", "Such potentials' expansions are typically 10 to 20% off measurement, and sometimes far more, and they often err on which axis expands more.", "The phonons were calculated in one supercell, of 76 atoms and with one wave vector for its electrons, and interpolated to a mesh of 16×12×10, with a correction for longer polar waves.", "A broadening of the levels by 20 meV leaves the polar phonons' part of the slope unsure by about 20%, and usually too steep.", "Each shift, and each change of the cell, is from the static crystal, whose atoms are at rest. A band edge's shift is positive upward in energy. The edges' wave vectors are the ground state's, and a real or warm crystal may order its valleys otherwise. Excitons, spin–orbit coupling and the phonons' anharmonicity are left out.", "Fröhlich's binding, αħω, is what the field of the polar phonons alone would give a carrier at its band edge, and is only for comparison. Its mass is the square of the mean of √m over directions and over the edge's bands, a polar phonon's energy from the edge.", "A band edge's k is in the reciprocal vectors of the cell that is given.", "The remaining notes are on the crystal's structure and ground state.", "The gap in r²SCAN is typically 20 to 30% too narrow, by our tests."], "caution": "Some of these results are doubtful; see the notes after them.", "structure": {"cell": {"a": 5.374, "b": 7.079, "c": 7.975, "alpha": 85.67, "beta": 89.52, "gamma": 85}, "sites": [["Ba", "1a", 0, 0, 0], ["Sc", "1b", 0, 0, 0.5], ["Sc", "1e", 0.5, 0.5, 0], ["Se", "2i", 0.0063, 0.5479, 0.735], ["Se", "2i", 0.4766, 0.1992, 0.687], ["O", "2i", 0.0231, 0.7119, 0.5721], ["O", "2i", 0.16, 0.6424, 0.8936], ["O", "2i", 0.2459, 0.9359, 0.2999], ["O", "2i", 0.2744, 0.03, 0.6782], ["O", "2i", 0.2976, 0.4155, 0.2095], ["O", "2i", 0.4368, 0.241, 0.895]], "relaxed_in": "r²SCAN", "starting_structure": "a calculated one from the Open Quantum Materials Database"}, "values": {"slope_at_300_K_meV_per_K": null, "zero_point_shift_meV": null, "shift_at_300_K_meV": null}, "ground_state": {"method": "r²SCAN", "program": "our DFT code", "energy_above_hull_meV_per_atom": 0, "band_gap_eV": 4.53, "magnetic_order": "none"}, "notes_on_the_results": {"notes": ["No value is given.", "In r²SCAN a phonon branch is imaginary or nearly so between the wave vectors that were calculated.", "Either the crystal is close to a distortion or the interpolation fails, and harmonic averages can't be trusted.", "The run's numbers follow all the same, and may be far off.", "Relaxed again for the vibrations, in the same cell, the atoms move by up to 0.04 Å.", "At a fixed lattice, zero-point motion moves the valence edge (at the zone-boundary point k = (0.5, 0.5, 0)) by +284 meV and the conduction edge (at Γ) by −326, and so the gap by −610.", "At 300 K these are +373, −431 and −804 meV.", "For comparison, the long-range field of polar phonons alone would bind a hole by 274 meV (α = 6.2, with ⟨√m⟩² = 2.1 electron masses), and an electron by 259 meV (α = 5.8, with ⟨√m⟩² = 1.9 electron masses).", "That is Fröhlich's αħω, with ε∞ = 3.3, ε₀ = 12.4 and a mean polar phonon of 44 meV.", "The phonons' mean energy is 44 meV.", "The atoms' root mean square displacements along one axis at 0 and 300 K are, in pm: O 6.6 and 13.2; Sc 4.4 and 9.6; Se 4.1 and 10.1; Ba 4.6 and 14.3.", "The expansion changes the volume by +0.77% at 0 K and +1.47% at 300 K, by which temperature it has changed a by +0.24%, b by +0.85% and c by +0.42%.", "That would move the gap by −8 meV at 0 K and −12 meV at 300 K, with a slope of −0.029 meV/K.", "A check by a second learned potential gave no usable result.", "At a fixed lattice, the gap changes by −1.056 meV/K near 300 K.", "With that expansion, which is itself unsure, the gap's shifts at 0 and 300 K would be −618 and −816 meV, with a slope of −1.085 meV/K.", "None of these shifts is settled.", "Halving that mesh moves the shifts at 0 and 300 K by 15 and 3 meV, and the slope by 0.05 meV/K.", "A hole couples so strongly that it may well trap itself, which this theory leaves out.", "Another valley lies close to the conduction edge, and may shift differently.", "An electron couples so strongly that it may well trap itself, which this theory leaves out.", "Some phonons come out imaginary or next to zero from the interpolation, and the imaginary ones are left out.", "A second run, in a wider supercell, could outlast the 20 hours that a run is given here.", "In VASP's runs for the vibrations, the gap between the wave vectors of the ground state's edges is 4.53 eV before any shift."]}, "run_times": {"this_property": ["Our DFT code, r²SCAN single point (19 atoms, 36 k-points): 14 s on 4 vCPUs (AMD EPYC).", "Our DFT code, r²SCAN single point, 4 runs (19 atoms, 144 k-points): 13 to 14 s each on 16 vCPUs (AMD EPYC), summing to 54 s.", "Our DFT code, r²SCAN DFPT permittivity and Born charges with their ground state (19 atoms, 36 k-points, further k-points of its own for the field's response): 24 s on 16 vCPUs (AMD EPYC).", "The learned potential PET-OMAD, relaxation, and quasi-harmonic phonons in supercells (19-atom unit cell): 4.3 min on 16 vCPUs (AMD EPYC).", "Our DFT code, r²SCAN single point with band energies, 4 runs (19 atoms, 36 k-points, bands at 68 k-points): 8 to 15 s each on 16 vCPUs (AMD EPYC), summing to 50 s.", "The learned potential PET-MAD, relaxation, and quasi-harmonic phonons in supercells (19-atom unit cell): 4.5 min on 16 vCPUs (AMD EPYC).", "Our DFT code, r²SCAN single point with band energies, 6 runs (19 atoms, 36 k-points): from 7 s (bands at 22 k-points) to 11 s (bands at 44 k-points) on 16 vCPUs (AMD EPYC), summing to 53 s."]}}